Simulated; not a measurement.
{"formula": "Cu2MnSiSe4", "space_group": "Pmn2_1", "property": "lattice thermal conductivity", "of": {"temperature_K": 300}, "method": {"name": "the phonons' Boltzmann equation with three-phonon, four-phonon and isotope scattering but none by spins, and wave-like tunnelling between branches, on forces from r²SCAN", "program": "The DFT code, phono3py 4.13 and FourPhonon 1.3, with our own scripts for the force constants", "known_error": "In our test of r²SCAN near 300 K on 44 crystals that are bonded in three dimensions, it lay typically 13% above single crystals' measured values and 50% above polycrystals', and one in ten was off by a factor of 2. None of those was a metal or a magnet, or held hydrogen."}, "notes": ["The crystal is taken as perfectly ordered, and any mixing of its elements on one kind of site, as in a solid solution, would usually lower the conductivity, and greatly if their masses differ widely.", "The conductivity is a mean over directions, for the perfect lattice as it is at 0 K, whether or not that survives to this temperature.", "The force constants were fitted to the forces in 46 randomly displaced supercells, with Born charges found by perturbation theory with PBEsol+U, on the crystal as relaxed in that, with a U of 3.9 eV on Mn.", "The strongest bonds set the cubic forces' share, which says little of a loosely held atom.", "The carriers' medians are weighted by the heat that each mode carries, and that of the free path needn't be the product of the other two. These medians follow whichever modes still carry the heat, so more scattering can raise them.", "Branches are counted from the lowest at each wavevector.", "The phonons' mesh has 441 wavevectors, and a listed mode's share of the heat is that of all its equivalent wavevectors together. The modes nearest Γ also stand for the longer waves that the mesh misses, so their shares, and those of the lowest frequencies, depend on the mesh.", "Tunnelling between branches is in the conductivity, and is left out of the shares of the heat and of the medians.", "The grains' walls are taken to scatter every phonon. The values by axis within one grain have the bulk crystal's tunnelling.", "An element's sites are numbered in the order in which the structure lists them.", "The heat capacity and the diffusivity too are the vibrations' alone.", "Wavevectors q are in the reciprocal axes of the conventional cell.", "The remaining notes are on the crystal's structure and ground state.", "r²SCAN can choose the wrong magnetic order, or give one to a crystal that really has none."], "caution": "The crystal's structure or ground state is in some doubt; see the notes after the results.", "values": {"conductivity_W_per_m_K": 3.3, "conductivity_by_axis_W_per_m_K": {"a": 3.3, "b": 2.9, "c": 3.6}, "isotopically_pure_conductivity_W_per_m_K": 3.3, "conductivity_in_100_nm_grains_W_per_m_K": 1.7, "conductivity_by_axis_within_one_100_nm_grain_W_per_m_K": {"a": 1.8, "b": 1.4, "c": 1.8}, "frequency_below_which_heat_is_carried_in_100_nm_grains_cm-1": {"50%": 39, "90%": 96}, "percent_of_heat_by_the_lowest_three_branches_in_100_nm_grains": 71, "lattice_thermal_diffusivity_mm2_per_s": 1.8, "isochoric_heat_capacity_MJ_per_m3_K": 1.78, "heat_carriers": {"median_free_path_nm": 110, "median_speed_km_per_s": 2.0, "median_lifetime_ps": 41, "percent_of_heat_capacity_that_carries_half_the_heat": 0.32}, "frequency_below_which_heat_is_carried_cm-1": {"50%": 30, "90%": 66}, "percent_of_heat_by_frequency_cm-1": {"0 to 20": 20, "20 to 30": 31, "30 to 40": 23, "40 to 50": 10, "50 to 60": 4, "60 to 70": 3, "70 to 80": 2, "80 to 90": 1, "90 to 100": 1, "over 100": 5}, "percent_of_heat_by_branch": {"1": 30, "2": 32, "3": 23, "4": 2, "5": 1, "6": 0, "7 to 48": 12}, "modes_that_carry_the_most_heat": [{"branch": 3, "at": "q = (0, 0, 1/9)", "equivalent_wavevectors": 2, "frequency_cm-1": 28, "speed_km_per_s": 4.8, "lifetime_ps": 66, "percent_of_heat": 4.2}, {"branch": 3, "at": "q = (1/7, 0, 0)", "equivalent_wavevectors": 2, "frequency_cm-1": 27, "speed_km_per_s": 4.3, "lifetime_ps": 70, "percent_of_heat": 3.9}, {"branch": 2, "at": "q = (1/7, 0, 1/9)", "equivalent_wavevectors": 4, "frequency_cm-1": 21, "speed_km_per_s": 2.4, "lifetime_ps": 120, "percent_of_heat": 3.7}, {"branch": 3, "at": "q = (0, 1/7, 1/9)", "equivalent_wavevectors": 4, "frequency_cm-1": 39, "speed_km_per_s": 4.1, "lifetime_ps": 37, "percent_of_heat": 3.6}, {"branch": 3, "at": "q = (1/7, 0, 1/9)", "equivalent_wavevectors": 4, "frequency_cm-1": 36, "speed_km_per_s": 4.1, "lifetime_ps": 33, "percent_of_heat": 2.9}, {"branch": 1, "at": "q = (1/7, 0, 0)", "equivalent_wavevectors": 2, "frequency_cm-1": 12, "speed_km_per_s": 2.0, "lifetime_ps": 230, "percent_of_heat": 2.9}, {"branch": 1, "at": "q = (1/7, 1/7, 1/9)", "equivalent_wavevectors": 8, "frequency_cm-1": 23, "speed_km_per_s": 2.0, "lifetime_ps": 71, "percent_of_heat": 2.8}, {"branch": 3, "at": "q = (0, 1/7, 0)", "equivalent_wavevectors": 2, "frequency_cm-1": 31, "speed_km_per_s": 4.2, "lifetime_ps": 42, "percent_of_heat": 2.7}], "heat_capacity_weighted_anharmonic_linewidth_percent_of_frequency": 2.5, "cubic_forces_at_classical_thermal_displacements_percent_of_harmonic": 21, "four_phonon_percent_of_heat_carrying_phonons_scattering": 13, "tunnelling_percent_of_conductivity": 4}, "structure": {"cell": {"a": 7.906, "b": 6.755, "c": 6.498}, "sites": [["Cu", "4b", 0.2521, 0.1765, 0], ["Mn", "2a", 0, 0.6544, 0.0099], ["Si", "2a", 0, 0.3257, 0.5094], ["Se", "2a", 0, 0.3085, 0.1552], ["Se", "2a", 0, 0.6488, 0.6181], ["Se", "4b", 0.2343, 0.161, 0.6314]], "relaxed_in": "r²SCAN", "starting_structure": "a calculated one from the Materials Project"}, "ground_state": {"method": "r²SCAN", "program": "dft", "energy_above_hull_meV_per_atom": 3, "magnetic_order": "antiferromagnetic"}, "notes_on_the_results": {"notes": ["The forces are those of the antiferromagnetic state that was calculated, at 0 K. Its spins then have less symmetry than the crystal, so the fit averages the force constants over their domains, and misses the harmonic forces by 0.5%. Heat that the spins carry is left out, and so is their scattering of phonons. That scattering would lower the lattice's part, above all where the spins are disordered. In our test at 300 K, MnF₂, MnO and MnTe, and NiO and Fe₂O₃ with a U, came out at 0.7 to 1.4 times their measured conductivities, but Cr₂O₃ at 3.4 times.", "The conductivity would be 15% higher without four-phonon scattering, and unchanged in the relaxation-time approximation.", "Our own correction for the longest sound waves, which phono3py's mesh samples poorly, gives 19% of the conductivity.", "Tunnelling isn't calculated again for the mean values without four-phonon scattering, with one isotope of each element and in grains, but is held at 0.13 W/(m K).", "By the fitted force constants, the lowest optical mode at Γ is 46 cm⁻¹, moving the atoms mostly along a, with 54% of its kinetic energy on Cu and 46% on Se (23% on Se2 and 19% on Se1); and the lowest mode of the waves that double the cell, at q = (1/2, 0, 0), is 41 cm⁻¹, moving the atoms mostly along c, with 54% of its kinetic energy on Se (30% on Se3 and 13% on Se2) and 33% on Cu.", "A separate calculation of its harmonic spectrum, by frozen waves, found no imaginary mode at its own wavevectors.", "The remaining notes are on the crystal's structure and ground state.", "Without a U, the gap in r²SCAN of a compound with moments on an open d shell can be several times too narrow."]}, "run_times": {"this_property": ["Drawing of randomly displaced supercells: 2 s on 4 vCPUs (Intel Xeon).", "r²SCAN single point, 50 runs (spin-polarised): from 66 s (160 atoms, 2 k-points) to 6.2 min (160 atoms, 2×2×2 k-mesh) on 16 vCPUs (AMD EPYC), summing to 1.8 h.", "PBEsol+U single point (32 atoms, 16 k-points, spin-polarised): 48 s on 4 vCPUs (AMD EPYC).", "PBEsol+U single point, 2 runs (32 atoms, spin-polarised): 45 s (54 k-points) and 57 s (64 k-points) on 16 vCPUs (AMD EPYC).", "PBEsol+U relaxation (32 atoms, 32 k-points, spin-polarised, 6 steps): 55 s on 16 vCPUs (AMD EPYC).", "PBEsol+U single point with band energies, 2 runs (32 atoms, 54 k-points, spin-polarised): 39 s (bands at 6 k-points) and 4.5 min (bands at 91 k-points) on 16 vCPUs (AMD EPYC).", "PBEsol+U DFPT permittivity and Born charges with their ground state (32 atoms, 32 k-points, spin-polarised): 57 min on 32 vCPUs (Intel Xeon).", "phono3py and FourPhonon, phonon Boltzmann transport with three-phonon scattering and randomly sampled four-phonon processes, after a fit of force constants to given forces (16 atoms, 441 three-phonon q-points): 3.1 min on 16 vCPUs (AMD EPYC).", "Together these used 63 vCPU-hours."]}}